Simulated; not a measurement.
{"formula": "PbHfO3", "space_group": "Pbam", "property": "relaxed structure and ground state", "method": {"name": "MS2", "program": "VASP 6.6.1", "in_general": "The crystal is relaxed with density functional theory in VASP, a plane-wave PAW code, using MS2, a meta-GGA functional, with spin. DFT starts from a learned potential's guess (PET-MAD or PET-OMat) where that lies near the starting structure, and from the starting structure too where the guess goes far. A few collinear magnetic orders are tried wherever a moment survives, and the relaxation keeps the starting symmetry unless such an order lowers it. All this is at 0 K, for perfectly ordered crystals, without zero-point energy, spin–orbit coupling, a Hubbard U or long-range dispersion forces. VASP gives the energies, forces and stresses, and our own optimiser moves the atoms and the cell, with the stress corrected for the finite cutoff. In our tests, runs on one structure settled in states up to 0.17 eV per atom apart, and volumes were up to 8% too small.", "caveats": ["Spin–orbit coupling, which is left out, may narrow this gap. In our tests on 186 insulators with lead, pooled over methods from PBE and r²SCAN to hybrids and G₀W₀, it took 0.3 eV off the gap in the median, and up to 1.4."]}, "structure": {"cell": {"a": 5.839, "b": 11.692, "c": 8.155}, "sites": [["Pb", "4g", 0.2098, 0.1293, 0], ["Pb", "4h", 0.204, 0.1237, 0.5], ["Hf", "8i", 0.2427, 0.3758, 0.2504], ["O", "4e", 0, 0, 0.2936], ["O", "4f", 0, 0.5, 0.2704], ["O", "4g", 0.2051, 0.9036, 0], ["O", "4h", 0.2285, 0.8451, 0.5], ["O", "8i", 0.0277, 0.2394, 0.2206]], "relaxed_in": "MS2", "starting_structure": "a measured one from the Crystallography Open Database", "before_relaxation": {"space_group": "Pbam", "cell": {"a": 5.84, "b": 11.706, "c": 8.175}, "sites": [["Pb", "4g", 0.2072, 0.1298, 0], ["Pb", "4h", 0.2114, 0.1232, 0.5], ["Hf", "8i", 0.2421, 0.3745, 0.2545], ["O", "4e", 0, 0, 0.2932], ["O", "4f", 0, 0.5, 0.265], ["O", "4g", 0.1996, 0.9017, 0], ["O", "4h", 0.2329, 0.8439, 0.5], ["O", "8i", 0.028, 0.241, 0.219]]}}, "values": {"volume_Å3_per_atom": 13.92, "density_g_per_cm3": 10.35, "formation_energy_eV_per_atom": -2.552, "band_gap_eV": 2.75, "least_direct_gap_eV": 2.75, "magnetic_order": "none"}, "measured": ["Measured at an unlisted temperature: a = 5.840 Å, b = 11.706 Å and c = 8.175 Å (Philosophical Magazine, Part A 79, 847, 1999; COD 1521291). The relaxed volume is 0.4% smaller. In the measured cell, the relaxed fractional coordinates put every atom within 0.05 Å of its measured place."], "notes_on_the_results": {"notes": ["Relaxed PbHfO₃: space group Pbam, 40 atoms in the primitive cell, 13.92 Å³ per atom, 10.35 g/cm³", "Neighbours: Pb1 has 10 O (4 at 2.45 to 2.64 and 6 at 3.01 to 3.17 Å) [1 more O at 3.25 Å]. Pb2 has 8 O at 2.52 to 2.93 Å [2 more O at 3.26 to 3.33 Å]. Hf has 6 O at 2.04 to 2.15 Å [HfO₆ octahedron, angles 83 to 98°]. O1, O3 and O4 have 2 Hf at 2.07 to 2.12 Å (155 to 161° apart) and 2 Pb at 2.45 to 2.64 Å. O2 has 2 Hf at 2.04 Å (171° apart) and 2 Pb at 2.93 Å. O5 has 2 Hf at 2.04 and 2.15 Å (162° apart) and 3 Pb (1 at 2.45, 1 at 2.84 and 1 at 3.01 Å). The shortest Pb–Hf distance is 3.38 Å and Pb–Pb 3.75 Å.", "Formation energy: −2.552 eV per atom, from fcc Pb (space group Fm-3m), hcp Hf (space group P6_3/mmc) and O₂ molecules.", "Magnetism: no moments survive from a start with parallel spins.", "Band gap (MS2): 2.75 eV, direct, at Γ. Spin–orbit coupling, which is left out, may narrow this gap. In our tests on 186 insulators with lead, pooled over methods from PBE and r²SCAN to hybrids and G₀W₀, it took 0.3 eV off the gap in the median, and up to 1.4."]}, "run_times": {"this_calculation": ["The learned potential PET-MAD, first guess at the structure, which DFT may not use (40 atoms): 22 s on 4 vCPUs (AMD EPYC).", "VASP, MS2 single point (40 atoms, 12 k-points, spin-polarised, light settings): 36 min on 4 vCPUs (AMD EPYC).", "VASP, MS2 single point (40 atoms, 36 k-points): 9.8 min on 16 vCPUs (AMD EPYC).", "The learned potential PET-OMat, finite-difference Hessian to precondition DFT's relaxation (40 atoms): 14 s on 4 vCPUs (AMD EPYC).", "VASP, MS2 relaxation (40 atoms, 12 k-points, 3 steps): 14 min on 16 vCPUs (AMD EPYC).", "VASP, MS2 single point with band energies (40 atoms, 16 k-points, bands at 62 k-points): 49 min on 16 vCPUs (AMD EPYC).", "Together these used 22 vCPU-hours."]}}